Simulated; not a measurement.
{"formula": "YFe5", "space_group": "F-43m", "property": "magnetic ground state among collinear orders", "method": {"name": "r²SCAN", "program": "dft", "known_error": "On metals of V to Ni other than oxides and halides in our tests, it told rightly whether a magnet has a net moment or is an antiferromagnet in 82 of 96, made strong magnets' net moments 14% too large on average, and gave moments to 13 of 22 that have no magnetic order. Its competing phases and elements may have used any of our builds. Put on one zero, their energies agreed within 0.13 meV per atom in nine of ten, but about one magnetic run in fifty ended in another state."}, "notes": ["The moments are spins alone, and a site's is that within a sphere whose radius is about 0.4 of its atom's shortest bond.", "A label such as Fe1 counts that element's sites, in the structure's order.", "Moments that are too large can reverse the polarisation's sign, as they do in iron.", "r²SCAN puts the magnetic metals Cr, Fe and Co too low in energy beside many of their compounds, so one that has been made can seem unstable, most of all where that element is among its competing phases.", "In our tests r²SCAN made most magnetic metals' net moments too large, a few by over half. A weak moment can be several times too large, and even a large one may not be real."], "caution": "Some of these results are doubtful; see the notes after them.", "values": {"magnetic_order": "ferromagnetic", "kind_of_order_is_decided_in_this_method": true, "net_moment_μB_per_formula_unit": 12.21, "magnetisation_T": 1.64, "site_moments_μB": {"Y": -0.37, "Fe1": 3.12, "Fe2": 2.65}, "spin_polarisation_at_fermi_level_percent": -83, "list_of_orders": [{"order": "parallel spins", "energy_meV_per_magnetic_atom": 0}, {"order": "spins opposed in none of the Fe2–Fe2 pairs at 2.48 Å, half at 2.49 Å and 1/4 of the Fe1–Fe2 pairs at 2.91 Å", "energy_meV_per_magnetic_atom": 170}, {"order": "spins opposed in 2/3 of the Fe2–Fe2 pairs at 2.48 Å, none at 2.49 Å and 1/3 of the Fe1–Fe2 pairs at 2.91 Å", "energy_meV_per_magnetic_atom": 173}]}, "structure": {"cell": {"a": 7.024}, "sites": [["Y", "4a", 0, 0, 0], ["Fe", "4c", 0.25, 0.25, 0.25], ["Fe", "16e", 0.6246, 0.6246, 0.6246]], "relaxed_in": "r²SCAN", "starting_structure": "a calculated one from the Alexandria database"}, "ground_state": {"method": "r²SCAN", "program": "dft", "energy_above_hull_meV_per_atom": 107}, "notes_on_the_results": {"notes": ["By their coarse meshes of k-points, the list's energies can be several meV off.", "The polarisation is averaged over about 0.1 eV, and is negative since it favours the minority spin.", "Another structure of this formula, one from the Materials Project in space group P6/mmm, lies 86 meV per atom below the crystal.", "The opposed moments on Y are too small to count in the order's name, and over 0.5 μB they would make it ferrimagnetic.", "This is the lowest state found from 12 collinear starts. The list's distances and energies, per Fe, are from rougher runs with fewer k-points, on the structure relaxed from parallel spins. With the two compared states relaxed and with the full k-points, the best other state lies 112 meV per Fe higher. The list leaves out further states, from +233 up.", "The best other state, which lay at +170 meV per Fe in the rougher runs, has relaxed into a structure that differs from the ground state's by a strain of up to 6.0% and shifts of up to 0.30 Å. A start with parallel spins that is relaxed from there reaches no clearly lower form."]}}